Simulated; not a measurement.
{"formula": "Sc3IrO", "space_group": "R-3c", "property": "electric field gradients and quadrupole couplings", "method": {"name": "r²SCAN", "program": "dft", "known_error": "These runs use the DFT code's usual PAW data, as the ground state did."}, "notes": ["The gradients are for atoms at rest. Vzz is the tensor's principal value of largest size. A coupling is the size of eQVzz/h, for the isotope's tabulated quadrupole moment Q (Stone, IAEA, INDC(NDS)-0833, 2021).", "Spin–orbit coupling is left out, which can move the gradients at and beside Ir. In our tests it moved some heavy elements' by next to nothing, and Bi's in Bi₂Se₃ by over half.", "The gradients are those of the magnetic state, whose order, uneven filling of the orbitals or slight distortion can give a site a gradient or an asymmetry that the structure's symmetry forbids. Where it makes a site's atoms differ, the largest is given. An NQR line leaves out the hyperfine field of that order, which would split it.", "The remaining notes are on the crystal's structure and ground state.", "r²SCAN can give a metal moments that are too large, or that the real one lacks, and can choose the wrong order."], "caution": "Some of these results are doubtful; see the notes after them.", "values": {"sites": {"Sc": {"Vzz_1e21_V_per_m2": 1.27, "asymmetry": 0.75, "isotope": "45Sc", "quadrupole_coupling_size_MHz": 6.75, "highest_NQR_line_MHz": 1.36}, "Ir": {"Vzz_1e21_V_per_m2": -30.9, "asymmetry": 0.0, "Vzz_axis": "along c", "isotope": "191Ir", "quadrupole_coupling_size_MHz": 610, "highest_NQR_line_MHz": 305}, "O": {"Vzz_1e21_V_per_m2": -0.28, "asymmetry": 0.0, "isotope": "17O", "quadrupole_coupling_size_MHz": 0.171, "highest_NQR_line_MHz": 0.051}}}, "structure": {"cell": {"a": 6.12, "c": 14.881}, "sites": [["Sc", "18e", 0.4217, 0, 0.25], ["Ir", "6a", 0, 0, 0.25], ["O", "6b", 0, 0, 0]], "relaxed_in": "r²SCAN", "starting_structure": "a guess, made by putting other elements into another crystal's structure, and relaxing or resizing it with learned potentials"}, "ground_state": {"method": "r²SCAN", "program": "dft", "energy_above_hull_meV_per_atom": 18, "magnetic_order": "ferromagnetic", "kind_of_order_is_decided_in_this_method": false}, "notes_on_the_results": {"notes": ["By Löwdin's projections in the DFT code, Ir's d orbitals hold 8.12 electrons, and dxy + dx²−y² − (dxz + dyz)/2 − dz² is 0.00, with z along the axis of Vzz. These counts move charge from anions to cations, so they compare only between sites with like neighbours, and to about 0.03 electron. A positive imbalance makes Vzz more positive, but uneven p orbitals, which aren't counted, often outweigh it.", "The gradient at Ir is less sure than the known error says.", "At Sc and O, a coarser mesh of k-points may change the gradient by up to a quarter, or by 0.04 × 10²¹ V/m² where it is small.", "The remaining notes are on the crystal's structure and ground state.", "The crystal's relaxation began in space group C2/c with 10 atoms in the primitive cell, and ended within 0.03 Å of the higher symmetry of space group R-3c."]}, "run_times": {"this_property": ["r²SCAN single point with electric field gradients (10 atoms, 14×14×14 k-mesh, spin-polarised): 3.4 min on 16 vCPUs (Intel Xeon).", "r²SCAN single point with electric field gradients on a coarser k-mesh as a check (10 atoms, 1,152 k-points, spin-polarised): 3.9 min on 16 vCPUs (Intel Xeon).", "r²SCAN single point (10 atoms, 8×8×8 k-mesh, spin-polarised): 44 s on 16 vCPUs (AMD EPYC).", "Together these used 2.2 vCPU-hours."]}}